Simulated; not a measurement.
{"formula": "Ag6ZnF8", "space_group": "R-3", "property": "refractive index and optical absorption", "method": {"name": "r²SCAN by independent particles, moved to HSE06's gap, without excitons, local fields, phonons or spin–orbit coupling", "program": "dft", "known_error": "In our tests on 54 crystals with direct gaps over 1.2 eV, it missed the refractive index measured below the gap by 3% on average, while Abbe numbers were about a quarter too high, and absorption near the edge was often only half the measured."}, "notes": ["The onsets share the error of HSE06's gap. In our tests on 80 compounds of Cu or Ag, HSE06 missed the measured gap by 0.35 eV on average, and was usually too narrow.", "The remaining notes are on the crystal's structure and ground state.", "r²SCAN puts Cu's and Ag's filled d levels too high, so such a compound's gap is typically 1 to 2 eV too narrow, and can close."], "caution": "Some of these results are doubtful; see the notes after them.", "structure": {"cell": {"a": 7.089, "c": 14.156}, "sites": [["Ag", "18f", 0.0051, 0.4203, 0.0924], ["Zn", "3a", 0, 0, 0], ["F", "6c", 0, 0, 0.3476], ["F", "18f", 0.027, 0.2453, 0.9175]], "relaxed_in": "r²SCAN", "starting_structure": "a calculated one from the Alexandria database"}, "values": {"refractive_index_at_long_wavelengths": 1.85, "electronic_permittivity": 3.41, "refractive_index_at_589_nm": 1.91, "refractive_index_at_589_nm_by_polarisation": {"across c": 1.89, "along c": 1.95}, "birefringence_at_long_wavelengths": 0.051, "birefringence_at_589_nm": 0.062, "abbe_number": null, "onset_of_direct_absorption_at_1_per_μm_eV": 2.61, "onset_above_band_gap_eV": 0.4, "onset_of_direct_absorption_at_10_per_μm_eV": 4.21, "direct_absorption_at_589_nm_per_μm": 0, "efficiency_of_an_ideal_solar_cell_0.5_μm_thick_by_direct_absorption_percent": 9.1}, "ground_state": {"method": "r²SCAN", "program": "dft", "energy_above_hull_meV_per_atom": 16, "magnetic_order": "none"}, "notes_on_the_results": {"notes": ["Every transition is moved up by 1.33 eV, which makes the least direct gap 2.23 eV, as in HSE06. The band gap in HSE06 is 2.21 eV, and without phonons nothing is absorbed between the two.", "The transition across r²SCAN's least direct gap, at Γ, is forbidden or nearly so: its Kane energy 2|p|²/m is under 0.01 eV. The first transition at that point whose mean Kane energy is 1 eV or more lies 3.05 eV higher.", "Direct absorption that is under 1 per μm, but can still matter in a thick piece, begins at the least direct gap of 2.23 eV.", "The polarisations' onsets lie close together: their spread, from where one reaches 1 per μm to where all do, is 0.02 eV.", "Up to 9 eV, the mean ε₂, smoothed, has peaks of 1.3 at 4.7 eV and 2.0 at 6.8 eV.", "The mean index rises by 0.0745 from 656 to 486 nm, for an Abbe number of 12.2, which doesn't count, since the crystal absorbs at or near those wavelengths.", "Sunlight (AM1.5G) offers 10.4 mA/cm² above the band gap of 2.21 eV, of which a film 500 nm thick on a mirror, with no reflection at its front, absorbs 5.2. With only the radiative loss of a perfect absorber with that gap, a film's efficiency would be 9.1%. That is as uncertain as the absorption near the edge.", "The shift exceeds the gap that it corrects, so the strength of the absorption near the edge is uncertain.", "Spin–orbit coupling, which is left out, narrows the band gap by 0.08 eV, and may move the onsets by as much."]}, "run_times": {"this_property": ["HSE06 single point with band energies (15 atoms, 80 k-points, bands at 3 k-points): 44 s on 16 vCPUs (AMD EPYC).", "r²SCAN single point with independent-particle optics, 2 runs (15 atoms, 162 k-points): 27 s (1 k-point for the optics, 20 empty bands) and 6.6 min (45 empty bands) on 4 vCPUs (AMD EPYC).", "Together these used 40 vCPU-minutes."]}}